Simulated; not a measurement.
{"material": "amorphous Ga₀.₈B₀.₂O₀.₉₁N₀.₃₉ on GaN", "family": "amorphous insulators on GaN and silicon carbide", "design": {"channel": "GaN", "host": "Ga", "guest": "B", "share": 0.2, "nitrogen": 0.3}, "what": "one cell of amorphous Ga₀.₈B₀.₂O₀.₉₁N₀.₃₉", "formula": "Ga45B11N22O51", "method": "Quenched from the melt with the learned potential PET-MAD, which also gave the vibrations, and relaxed with its cell in r²SCAN (our DFT code). The gap with vibrations is from one snapshot, so its difference from the gap at rest is noisy. A gap is at Γ. It passes over one filled level for every 20 anions, and up to as many empty ones that are spread over fewer than ten atoms. The optical permittivity is from r²SCAN in VASP.", "check_against_measurements": {"summary": "Barriers for holes were compared with 18 photoemission values from three groups, mostly of simple oxides on GaN. A change of insulator within one group's values was 0.63 eV off, against 1.03 eV for predicting no change, but among the metal oxides alone it was hardly better than predicting no change. Barriers for electrons failed the same check (1.6 eV off, no better than no change), and oxynitrides, the interface's own dipole and the other properties are unchecked.", "properties": {"barrier for holes": {"bar": "missed, with an error in a change of 0.63 eV, where 0.5 was allowed and predicting no change gives 1.03", "least_change_taken_as_resolved": "0.65 eV"}}, "failed": {"barrier for electrons": "an error in a change of 1.63 eV, against a bar of 0.50 and 1.60 for predicting no change"}}, "known_limit": "Against 12 measured cases on GaN and SiC, ten of this method's conduction edges were within about 0.8 eV, as often high as low. MgO's was about 3 eV too low, and that of an oxide of Al and Ti 1.5 eV too high. So a change in the barrier for electrons between insulators was no better than predicting none.", "caveats": ["By our own rule, a cell is partly crystallised if its cations' strongest Bragg peak is over half a perfect crystal's. Glassy ones have 0.15 to 0.4 of it, and some lie between.", "The hybrid's gaps of these glasses can miss those of real films by about 2 eV either way. Silica's is 9.9 eV against a measured 8.9 (Afanas'ev and Stesmans, 2000), and MgO's barriers on GaN are 2.3 eV for holes and 0.1 for electrons, against a measured 1.2 and 2.8 (Supardan and colleagues, 2019)."], "quench_ps": 15.0, "partly_crystallised": false, "density_g_cm3": 4.432, "optical_permittivity_zz": 3.632, "gap_ev": {"r2scan": 2.098, "hse06": 3.063, "dielectric_dependent_pbe0": 4.022, "dielectric_dependent_pbe0_with_vibrations": 3.91}, "cations": {"B": {"anions_around": 3.0, "median_bond_angstrom": 1.386}, "Ga": {"anions_around": 4.133, "median_bond_angstrom": 1.896}}, "largest_force_left_ev_angstrom": 0.034, "structure_from_learned_potential": {"lattice_angstrom": [[11.808, 0.0, 0.0], [0.0, 11.808, 0.0], [0.0, 0.0, 11.808]], "sites_fractional": [["Ga", 0.6658, 0.3969, 0.4634], ["Ga", 0.6118, 0.686, 0.2095], ["Ga", 0.7202, 0.7211, 0.4643], ["O", 0.8856, 0.8245, 0.8019], ["O", 0.3904, 0.7088, 0.3223], ["Ga", 0.598, 0.2708, 0.1331], ["B", 0.0644, 0.5794, 0.5881], ["O", 0.4372, 0.2572, 0.8913], ["Ga", 0.7031, 0.5681, 0.6369], ["Ga", 0.3961, 0.3096, 0.4791], ["O", 0.8455, 0.0722, 0.4527], ["Ga", 0.1675, 0.4905, 0.0192], ["O", 0.6199, 0.2255, 0.385], ["O", 0.7261, 0.9455, 0.959], ["Ga", 0.9981, 0.6938, 0.0583], ["N", 0.1696, 0.9738, 0.0653], ["Ga", 0.3705, 0.3111, 0.0389], ["O", 0.6326, 0.8452, 0.826], ["N", 0.5958, 0.0301, 0.3461], ["O", 0.303, 0.4619, 0.274], ["O", 0.0023, 0.1462, 0.0883], ["N", 0.3273, 0.4614, 0.0082], ["Ga", 0.9176, 0.992, 0.725], ["Ga", 0.9431, 0.9248, 0.4484], ["Ga", 0.931, 0.0644, 0.2071], ["N", 0.8604, 0.741, 0.993], ["O", 0.0395, 0.2197, 0.4811], ["Ga", 0.2762, 0.8987, 0.4049], ["O", 0.5995, 0.0707, 0.5792], ["Ga", 0.1127, 0.9147, 0.9229], ["N", 0.2505, 0.8422, 0.267], ["N", 0.9657, 0.9095, 0.6033], ["Ga", 0.4154, 0.5913, 0.0697], ["N", 0.0078, 0.4736, 0.5707], ["O", 0.9291, 0.5662, 0.3319], ["O", 0.4294, 0.4883, 0.7649], ["Ga", 0.7482, 0.0725, 0.0421], ["N", 0.4323, 0.2846, 0.6368], ["O", 0.8332, 0.8139, 0.4003], ["O", 0.7176, 0.3433, 0.196], ["O", 0.0553, 0.2258, 0.8339], ["O", 0.6491, 0.84, 0.5482], ["B", 0.3151, 0.7436, 0.2364], ["Ga", 0.5126, 0.8258, 0.9788], ["O", 0.1111, 0.4159, 0.3263], ["O", 0.44, 0.8379, 0.6972], ["Ga", 0.9075, 0.7183, 0.2998], ["Ga", 0.002, 0.4724, 0.2321], ["Ga", 0.3605, 0.9408, 0.7934], ["Ga", 0.596, 0.7979, 0.6854], ["B", 0.7096, 0.9268, 0.8478], ["B", 0.1274, 0.3072, 0.8716], ["Ga", 0.7639, 0.8224, 0.0872], ["O", 0.7904, 0.6986, 0.6361], ["O", 0.3062, 0.6902, 0.1365], ["Ga", 0.1555, 0.1354, 0.1081], ["O", 0.2051, 0.1682, 0.2564], ["Ga", 0.1612, 0.7053, 0.8042], ["O", 0.0468, 0.7765, 0.4224], ["O", 0.224, 0.7996, 0.5189], ["B", 0.8216, 0.2998, 0.211], ["O", 0.0434, 0.6564, 0.6802], ["O", 0.616, 0.2926, 0.978], ["Ga", 0.461, 0.4572, 0.2841], ["B", 0.2293, 0.4147, 0.3456], ["N", 0.506, 0.4244, 0.4457], ["O", 0.8247, 0.9734, 0.1413], ["N", 0.4485, 0.2959, 0.1845], ["B", 0.1328, 0.7322, 0.4807], ["B", 0.4737, 0.7071, 0.4007], ["O", 0.1779, 0.5669, 0.8787], ["Ga", 0.4977, 0.4298, 0.6364], ["Ga", 0.7358, 0.121, 0.3575], ["N", 0.2211, 0.3346, 0.7979], ["O", 0.652, 0.4208, 0.6493], ["N", 0.3647, 0.0804, 0.7008], ["N", 0.2504, 0.3553, 0.4506], ["Ga", 0.5678, 0.9518, 0.4835], ["Ga", 0.7583, 0.1585, 0.7867], ["N", 0.4699, 0.6799, 0.9478], ["Ga", 0.9726, 0.1507, 0.9333], ["O", 0.2865, 0.1731, 0.0352], ["Ga", 0.5573, 0.9777, 0.1949], ["Ga", 0.5168, 0.1526, 0.6729], ["N", 0.4218, 0.1595, 0.4124], ["Ga", 0.3676, 0.1723, 0.2551], ["Ga", 0.3472, 0.7467, 0.6025], ["O", 0.4546, 0.6861, 0.5114], ["O", 0.2148, 0.0335, 0.4665], ["Ga", 0.1177, 0.8929, 0.2062], ["O", 0.6227, 0.1095, 0.1212], ["B", 0.553, 0.2527, 0.8941], ["B", 0.5416, 0.1408, 0.3866], ["O", 0.8731, 0.1589, 0.683], ["Ga", 0.1007, 0.3684, 0.4956], ["N", 0.5282, 0.5556, 0.1791], ["Ga", 0.8838, 0.2101, 0.5298], ["O", 0.1072, 0.3524, 0.9778], ["O", 0.2159, 0.8727, 0.8086], ["N", 0.8144, 0.3352, 0.4618], ["O", 0.7708, 0.7133, 0.2089], ["Ga", 0.3497, 0.0688, 0.5375], ["O", 0.8161, 0.1687, 0.9358], ["O", 0.7542, 0.9996, 0.7672], ["Ga", 0.3263, 0.2337, 0.7519], ["O", 0.2996, 0.6653, 0.7252], ["O", 0.0084, 0.7783, 0.1914], ["O", 0.1424, 0.6194, 0.5102], ["O", 0.5846, 0.7297, 0.3644], ["N", 0.0518, 0.763, 0.9176], ["Ga", 0.2954, 0.4646, 0.8417], ["O", 0.6076, 0.1986, 0.7987], ["O", 0.4103, 0.9277, 0.4854], ["N", 0.7331, 0.5584, 0.476], ["B", 0.9255, 0.7781, 0.8995], ["O", 0.4063, 0.0305, 0.1867], ["O", 0.0565, 0.5546, 0.1083], ["Ga", 0.8797, 0.4847, 0.4695], ["O", 0.8243, 0.1787, 0.2377], ["Ga", 0.9264, 0.7668, 0.6597], ["O", 0.5788, 0.6448, 0.7043], ["N", 0.0288, 0.999, 0.3128], ["Ga", 0.1153, 0.1211, 0.3829], ["O", 0.9215, 0.3493, 0.1953], ["N", 0.4292, 0.9551, 0.9361], ["Ga", 0.3336, 0.0068, 0.0463], ["Ga", 0.4512, 0.6396, 0.8027], ["N", 0.5958, 0.836, 0.1227], ["O", 0.9954, 0.0101, 0.8653]]}, "structure_after_r2scan": {"lattice_angstrom": [[11.946, 0.027, 0.106], [0.027, 11.749, 0.033], [0.106, 0.033, 11.695]], "sites_fractional": [["Ga", 0.6655, 0.3987, 0.4628], ["Ga", 0.609, 0.6846, 0.2069], ["Ga", 0.7187, 0.7214, 0.4592], ["O", 0.8821, 0.8272, 0.8069], ["O", 0.3912, 0.7121, 0.3208], ["Ga", 0.6001, 0.2708, 0.1299], ["B", 0.062, 0.5797, 0.5905], ["O", 0.4399, 0.2578, 0.8897], ["Ga", 0.7016, 0.5688, 0.6381], ["Ga", 0.3947, 0.3099, 0.4778], ["O", 0.8451, 0.0717, 0.4519], ["Ga", 0.1727, 0.4888, 0.0238], ["O", 0.6207, 0.2219, 0.3904], ["O", 0.738, 0.9421, 0.9601], ["Ga", 0.0019, 0.6926, 0.0587], ["N", 0.1696, 0.9765, 0.0645], ["Ga", 0.374, 0.3109, 0.0381], ["O", 0.6333, 0.8498, 0.8293], ["N", 0.594, 0.0281, 0.3445], ["O", 0.3047, 0.4592, 0.2726], ["O", 0.0024, 0.1453, 0.0886], ["N", 0.3303, 0.4618, 0.0071], ["Ga", 0.9191, 0.9983, 0.723], ["Ga", 0.9481, 0.9205, 0.4483], ["Ga", 0.9311, 0.0644, 0.2102], ["N", 0.8636, 0.7364, 0.9974], ["O", 0.0376, 0.2199, 0.48], ["Ga", 0.2749, 0.8996, 0.4039], ["O", 0.595, 0.0645, 0.5793], ["Ga", 0.1131, 0.9184, 0.9215], ["N", 0.249, 0.8417, 0.2657], ["N", 0.9649, 0.909, 0.6045], ["Ga", 0.4156, 0.5911, 0.068], ["N", 0.0052, 0.4748, 0.5703], ["O", 0.9301, 0.5667, 0.3323], ["O", 0.4252, 0.4929, 0.7587], ["Ga", 0.7528, 0.07, 0.0452], ["N", 0.4328, 0.2855, 0.636], ["O", 0.8352, 0.8141, 0.3999], ["O", 0.7179, 0.3431, 0.193], ["O", 0.0489, 0.2385, 0.8354], ["O", 0.6472, 0.837, 0.5466], ["B", 0.3137, 0.7425, 0.2362], ["Ga", 0.5153, 0.8265, 0.9756], ["O", 0.113, 0.4149, 0.3253], ["O", 0.442, 0.8342, 0.7008], ["Ga", 0.9038, 0.7172, 0.2958], ["Ga", 0.0025, 0.4698, 0.234], ["Ga", 0.3607, 0.941, 0.7943], ["Ga", 0.5984, 0.7991, 0.6887], ["B", 0.7159, 0.9259, 0.8488], ["B", 0.1292, 0.308, 0.8761], ["Ga", 0.7646, 0.8208, 0.0881], ["O", 0.791, 0.6965, 0.6398], ["O", 0.3037, 0.6855, 0.138], ["Ga", 0.1551, 0.1399, 0.106], ["O", 0.2061, 0.1684, 0.2553], ["Ga", 0.1588, 0.7045, 0.8038], ["O", 0.0483, 0.7773, 0.426], ["O", 0.2235, 0.8006, 0.52], ["B", 0.82, 0.2989, 0.2126], ["O", 0.0402, 0.6567, 0.6833], ["O", 0.6158, 0.297, 0.9737], ["Ga", 0.4614, 0.4537, 0.2809], ["B", 0.23, 0.4131, 0.3453], ["N", 0.5062, 0.4243, 0.4441], ["O", 0.8261, 0.9712, 0.1468], ["N", 0.4513, 0.2945, 0.1832], ["B", 0.1333, 0.733, 0.4838], ["B", 0.472, 0.705, 0.3999], ["O", 0.1772, 0.5657, 0.881], ["Ga", 0.4959, 0.4326, 0.631], ["Ga", 0.7335, 0.1149, 0.3591], ["N", 0.2225, 0.3335, 0.8005], ["O", 0.6484, 0.421, 0.6458], ["N", 0.3652, 0.0801, 0.7006], ["N", 0.2492, 0.3546, 0.4521], ["Ga", 0.5636, 0.9474, 0.4821], ["Ga", 0.7584, 0.1602, 0.7876], ["N", 0.4687, 0.6815, 0.9453], ["Ga", 0.971, 0.1544, 0.9334], ["O", 0.2893, 0.1736, 0.0361], ["Ga", 0.5566, 0.9771, 0.1922], ["Ga", 0.5165, 0.1525, 0.6721], ["N", 0.4219, 0.159, 0.411], ["Ga", 0.3677, 0.1708, 0.2539], ["Ga", 0.3478, 0.7509, 0.601], ["O", 0.4505, 0.6802, 0.5111], ["O", 0.2163, 0.036, 0.4661], ["Ga", 0.1178, 0.8936, 0.206], ["O", 0.6229, 0.1082, 0.1161], ["B", 0.5543, 0.2548, 0.8909], ["B", 0.541, 0.1401, 0.3871], ["O", 0.8732, 0.1619, 0.6821], ["Ga", 0.0992, 0.3686, 0.4959], ["N", 0.5276, 0.5545, 0.1758], ["Ga", 0.8824, 0.2111, 0.5255], ["O", 0.1171, 0.3459, 0.9883], ["O", 0.2172, 0.8762, 0.8086], ["N", 0.8132, 0.3373, 0.4596], ["O", 0.7671, 0.7108, 0.2118], ["Ga", 0.3495, 0.0684, 0.5373], ["O", 0.8159, 0.1691, 0.9366], ["O", 0.7562, 0.0013, 0.7664], ["Ga", 0.3279, 0.2337, 0.7524], ["O", 0.2958, 0.6692, 0.7243], ["O", 0.0087, 0.7794, 0.1915], ["O", 0.1425, 0.6194, 0.5137], ["O", 0.5821, 0.7283, 0.3633], ["N", 0.0511, 0.7667, 0.9169], ["Ga", 0.2958, 0.4649, 0.841], ["O", 0.6087, 0.1991, 0.7955], ["O", 0.4073, 0.9239, 0.4869], ["N", 0.7321, 0.5604, 0.4754], ["B", 0.925, 0.7787, 0.9022], ["O", 0.4067, 0.0285, 0.1865], ["O", 0.0583, 0.5526, 0.1093], ["Ga", 0.8781, 0.4853, 0.4712], ["O", 0.8209, 0.1765, 0.2369], ["Ga", 0.9227, 0.7673, 0.6641], ["O", 0.5797, 0.646, 0.706], ["N", 0.0305, 0.9993, 0.3134], ["Ga", 0.1157, 0.1212, 0.3828], ["O", 0.9201, 0.3476, 0.2016], ["N", 0.4297, 0.9556, 0.936], ["Ga", 0.3325, 0.0063, 0.0471], ["Ga", 0.4465, 0.6441, 0.7988], ["N", 0.5971, 0.8351, 0.1198], ["O", 0.9984, 0.0153, 0.8622]]}, "run_times": ["r²SCAN and HSE06 on the channel's crystal in our DFT code (4 atoms): 11 s on 16 vCPUs (Intel Xeon).", "melt, quench and vibrations of the glass with PET-MAD, 6 runs (129 atoms): 1,015 to 3,380 s each on 4 vCPUs (AMD EPYC, Intel Xeon).", "r²SCAN relaxation of the glass in our DFT code, 6 runs (129 atoms): 356 to 575 s each on 16 vCPUs (Intel Xeon).", "levels of the glass in our DFT code, once with HSE06 and twice with dielectric-dependent PBE0, 6 runs (129 atoms): 550 to 1,030 s each on 16 vCPUs (Intel Xeon).", "melt and quench of the insulator on the channel with PET-MAD, 10 runs (314 atoms): 778 to 2,896 s each on 16 vCPUs (AMD EPYC, Intel Xeon).", "r²SCAN relaxation of the stack in our DFT code, 10 runs (404 atoms): 396 to 1,041 s each on 16 vCPUs (Intel Xeon)."]}